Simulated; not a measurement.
{"formula": "Ti3V3Sb2", "space_group": "R32", "property": "magnetic moments under pressure", "method": {"name": "r²SCAN, from cells of slightly less and more volume with the shape and atoms relaxed, at 0 K", "program": "dft", "known_error": "In our tests of r²SCAN on three strongly magnetic metals, the net moment's fall with pressure was within 12% of the measured one in two of them, but three times too small in YFe₂, and in 29 crystals whose d ln m/d ln V was 1 or more, another meta-GGA found no magnetic order in half, and typically differed by a factor of two in the rest."}, "notes": ["r²SCAN can give V, Cr or Mn moments that are too large, or that the real metal lacks, and may then make it far too soft. In one test, on ten metals in which a third or more of the atoms were of those elements and had at least 1 μB, three bulk moduli were 24 to 43% below the measured ones, and the rest within 18%.", "The values leave out spin–orbit coupling.", "The remaining notes are on the crystal's structure and ground state.", "r²SCAN can give a metal moments that are too large, or that the real one lacks, and can choose the wrong order."], "caution": "The crystal's structure or ground state is in some doubt; see the notes after the results.", "structure": {"cell": {"a": 7.208, "c": 8.737}, "sites": [["Ti", "9d", 0.7497, 0, 0], ["V", "9e", 0.2531, 0, 0.5], ["Sb", "6c", 0, 0, 0.2519]], "relaxed_in": "r²SCAN", "starting_structure": "a calculated one from the Open Quantum Materials Database"}, "values": {"log_moment_slope_with_log_volume": 5.22, "hydrostatic_bulk_modulus_GPa": 125}, "ground_state": {"method": "r²SCAN", "program": "dft", "energy_above_hull_meV_per_atom": 53, "magnetic_order": "antiferromagnetic"}, "notes_on_the_results": {"notes": ["With 2% less and more volume (steps of 0.02 in ln V), and the shape and atoms relaxed, in the same magnetic order, the pressure changes by +2.64 and −2.36 GPa, which is a bulk modulus of 125 GPa. Each 1% of volume changes a by 0.29% and c by 0.41%.", "The integral of the spin density's size, which is 0.58 μB per atom, changes by −10.32% when squeezed and by +10.54% when stretched, so d ln m/d ln V is 5.22.", "The remaining notes are on the crystal's structure and ground state.", "In its magnetic order, a distortion strains the crystal by up to 0.2%, which is averaged out in the structure that is given."]}, "run_times": {"this_property": ["r²SCAN relaxation in a fixed cell, 9 runs (16 atoms, 384 k-points, spin-polarised): from 1.7 min to 4.5 min (both of those: 3 steps) on 16 vCPUs, summing to 27 min."]}}